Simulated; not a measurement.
{"formula": "CaPt(PO4)2", "space_group": "P-3", "property": "spin–orbit splittings at the band edges", "method": {"name": "r²SCAN with spin–orbit coupling", "program": "dft", "known_error": "In our tests on 11 semiconductors with no atom heavier than tellurium, r²SCAN's split-off energies were typically 5% under the measured ones (in Carrier and Wei, arXiv:cond-mat/0403409), while its gaps are usually too narrow, and its spin splittings have had only one test against measurement (Sakano et al., arXiv:1205.3005)."}, "notes": ["The bands, and so the gap, were made self-consistent with spin–orbit coupling, with no atom moved.", "The crystal has an inversion, which with time reversal keeps every level twofold, so no band's spins are split.", "Coordinates of k are in the reciprocal axes of the conventional cell.", "The remaining notes are on the crystal's structure and ground state.", "In our tests on compounds of Rh, Ir, Pd, Pt or Au with oxygen or a halogen, the gap in r²SCAN was typically 30 to 50% narrower than HSE06's, which may itself be too wide."], "values": {"r²SCAN_gap_without_the_coupling_eV": 2.99, "r²SCAN_gap_with_the_coupling_eV": 2.95, "valence_top_at": "near k = (0.33, 0.33, 0.46)", "conduction_bottom_at": "near k = (0.21, 0.08, 0.38)", "valence_spin_splitting_meV": 0, "valence_spin_splitting_coefficient_α_eV_Å": 0, "conduction_spin_splitting_meV": 0, "conduction_spin_splitting_coefficient_α_eV_Å": 0}, "structure": {"cell": {"a": 4.709, "c": 7.213}, "sites": [["Ca", "1a", 0, 0, 0], ["Pt", "1b", 0, 0, 0.5], ["P", "2d", "1/3", "2/3", 0.2553], ["O", "2d", "1/3", "2/3", 0.0465], ["O", "6g", 0.0369, 0.3375, 0.3206]], "relaxed_in": "r²SCAN", "starting_structure": "a calculated one from the Alexandria database"}, "ground_state": {"method": "r²SCAN", "program": "dft", "energy_above_hull_meV_per_atom": 62, "magnetic_order": "none"}, "notes_on_the_results": {"notes": ["Without the coupling, neither edge is a threefold level that lies clear of the other bands, so no split-off energy is given."]}, "run_times": {"this_property": ["r²SCAN+SOC single point with band energies (12 atoms, 81 k-points, with a search for the band edges over many further k-points): 13 s on 16 vCPUs (AMD EPYC)."]}}